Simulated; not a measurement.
{"formula": "CoBr2·2H2O", "space_group": "C2/m", "property": "band gap and magnetic moments under pressure", "method": {"name": "r²SCAN+U+rVV10 (U = 2.3 eV on Co), from cells of slightly less and more volume with the shape and atoms relaxed, at 0 K", "program": "dft", "known_error": "In our tests of r²SCAN on nine mostly stiff crystals without moments, the gap's dE/d ln V was on average 1.0 eV from the measured one and its dE/dP 7 meV per GPa, though a soft crystal's error per GPa can be many times that, and those tests say nothing of a magnet's slopes."}, "notes": ["Its molecules, chains or layers are only weakly bound to one another, so the modulus, and any slope per GPa, is rough.", "The remaining notes are on the crystal's structure and ground state.", "In our tests on oxides, the gap in r²SCAN with a U missed measured ones by 0.5 eV on average, and was about as often too wide as too narrow.", "r²SCAN+U+rVV10 can choose the wrong magnetic order, or give one to a crystal that really has none."], "caution": "Some of these results are doubtful; see the notes after them.", "structure": {"cell": {"a": 7.631, "b": 8.68, "c": 3.707, "beta": 97.96}, "sites": [["Co", "2a", 0, 0, 0], ["O", "4g", 0, 0.2327, 0], ["H", "8j", 0.0865, 0.2986, 0.1436], ["Br", "4i", 0.245, 0, 0.5651]], "relaxed_in": "r²SCAN+U+rVV10 (U = 2.3 eV on Co)", "starting_structure": "a calculated one from the Materials Project"}, "values": {"gap_slope_with_pressure_meV_per_GPa": 2.3, "gap_slope_with_log_volume_eV": -0.05, "least_direct_gap_slope_with_log_volume_eV": -0.18, "log_moment_slope_with_log_volume": 0.02, "hydrostatic_bulk_modulus_GPa": 20.4}, "ground_state": {"method": "r²SCAN+U+rVV10", "program": "dft", "energy_above_hull_meV_per_atom": 2, "band_gap_eV": 2.89, "magnetic_order": "antiferromagnetic"}, "notes_on_the_results": {"notes": ["With 2% less and more volume (steps of 0.02 in ln V), and the shape and atoms relaxed, in the same magnetic order, the pressure changes by +0.44 and −0.38 GPa, which is a bulk modulus of 20.4 GPa. Each 1% of volume changes a by 0.56%, b by 0.33% and c by 0.21%, and the angles too.", "The r²SCAN+U+rVV10 gap changes by +2 meV when squeezed and by 0 meV when stretched, so dE/d ln V is −0.05 eV and dE/dP is 2.3 meV per GPa. The two sides differ, so that slope is rough.", "The least direct gap changes by +4 meV when squeezed and by −3 meV when stretched, so its dE/d ln V is −0.18 eV and its dE/dP is 8.7 meV per GPa.", "The integral of the spin density's size, which is 0.34 μB per atom, changes by −0.04% when squeezed and by +0.03% when stretched, so d ln m/d ln V is 0.02.", "Its elastic constants didn't settle whether the structure is mechanically stable, and these results are for it with its symmetry kept.", "A slope of under 1 eV in the volume is within the method's error, so even its sign is unsure."]}, "run_times": {"this_property": ["r²SCAN+U+rVV10 relaxation in a fixed cell, 9 runs (18 atoms, 168 k-points, spin-polarised): from 18 s (2 steps) to 41 s (6 steps) on 16 vCPUs (AMD EPYC), summing to 4.0 min.", "r²SCAN+U+rVV10 single point with band energies, 3 runs (18 atoms, 168 k-points, bands at 48 k-points, spin-polarised): 14 to 19 s each on 16 vCPUs (AMD EPYC), summing to 50 s.", "Together these used 77 vCPU-minutes."]}}